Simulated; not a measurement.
{"film": "amorphous In–Ga–Zn oxide (In:Ga:Zn = 5:1:3)", "defect": "one added H", "method": "Plane-wave PAW DFT in VASP 6.6.1, with the potentials In_d, Ga_d_GW, Zn, O and H, at 450 eV, in a periodic amorphous cell of about 72 metal atoms, made self-consistent at the one k-point (¼, ¼, ¼). Each run begins with a rough one in PBEsol, which in a charged cell gives a BRMIX warning, as it starts from neutral atoms. Every run is a single point at a structure that r²SCAN relaxed in our DFT code, in a cell that a learned potential had quenched. A defect's structure is a minimum from a search about one site. It needn't be the lowest there, nor its charge the stable one. The cell has one defect for about 100 O, and a uniform background cancels any charge. Its O are matched to the perfect film's by the least movement, which also names any vacant site, and a distance from the defect is from the nearest of that site and its H. r²SCAN and LAK are meta-GGAs, and HSE06 is a screened hybrid. A quadrupole coupling, as NMR sees it, is C_Q = eQV_zz/h, where V_zz is the largest principal value in size of the electric field gradient at the nucleus, with the atoms at rest and no spin. η is that tensor's asymmetry, from 0 to 1, and near 1 the sign of C_Q means little. Q is 2.85783 for ²H, −25.58 for ¹⁷O, 772 for ¹¹⁵In, 107 for ⁷¹Ga and 122 for ⁶⁷Zn, in mb (Pyykkö, Mol. Phys. 116, 1328, 2018), the last good to 8%. The cores are frozen, so their polarisation is left out. The atoms described are any H, any hydroxyl's O, the nearest metal to any H on metal and, where electrons are trapped, the nearby metal or pair of metals whose spheres gain most s electrons in r²SCAN. Beside an H, those must also match the metals that hold the electrons in our DFT code. If that leaves no O or no metal, the most changed one is added, which is that within 4 Å whose 1s level the defect moves most, up or down. In, Ga and Zn count as bonded to O within 2.65, 2.35 and 2.5 Å, and to H within 2.45, 2.2 and 2.25, and H to O within 1.3.", "film's_making": "The film is modelled by 6 cubic, periodic and stoichiometric cells of 168 atoms, with no surface and no hydrogen of their own. A learned potential cooled each from a melt, at 10 K/ps from 1,900 to 700 K, at no pressure. 2 more of this film's cells were dropped for beginning to crystallise. r²SCAN relaxed the cells to zero pressure, though a cube keeps a shear stress of about 1 GPa, and aged them: it put a vacancy (neutral, and +2) or a proton at each O, or a hydride beside each metal atom, relaxed, undid that and relaxed again, and kept any form that was over 0.04 eV lower with no O–O or metal–metal bond. A wider search can still find lower ones. A sputtered or ALD film isn't made so, and its structure may differ.", "known_errors": "Against PySCF's r²SCAN with all electrons in 11 small molecules, the gradients at In, Ga and Zn were on average 10 to 12% too small with the usual potentials, and 2 to 4% with semicore ones, which free the next s and p shells. With either they were about 4% too small at O, and 3% too large at H. In four cells of amorphous InGaZnO₄, semicore potentials raised In's by 10%, Ga's by 9% and Zn's by 4%. No value here is corrected for that. In five defects' cells with the usual potentials, a cutoff of 600 eV or four k-points moved an element's in r²SCAN by under 1% on average. No larger cell was tried, and no second code has repeated a film.", "lab_check": "Against seven measured couplings of Zn, Ga and O in crystalline oxides and hydroxides, r²SCAN's median miss was 20%, which misses our bar of 15%, LAK's 20% and HSE06's 18%. r²SCAN's were 20 to 26% too small at three Ga, 43% at the one Zn, and up to 17% too large at three O. With semicore potentials, which we tried afterwards, its median miss was 18%. We found none at In or H, or in a film.", "series": "Quadrupole couplings: added H atoms in amorphous In–Ga–Zn oxide (In:Ga:Zn = 5:1:3)", "cell": {"name": "cell 6, site 78", "atoms_with_no_defect": "In40 Ga8 Zn24 O96", "side_Å": 12.89, "film's_density_g/cm³": 6.31}, "charge": "−1", "hydrogen_is": "H on metal", "atoms_within_4_Å_of_the_defect_or_described_below,_by_their_numbers_in_this_cell,_xyz_in_Å": "H 168: 0.00 0.00 0.00; Zn 71: -0.46 -1.16 1.20; Zn 70: -1.17 -0.31 -1.51; In 20: 2.24 -0.18 0.36; Ga 47: -0.01 2.29 -0.63; O 90: -0.08 1.26 -2.21; O 128: 1.79 1.76 -0.45; O 108: -1.55 -2.10 -0.04; O 167: -0.64 0.62 2.49; O 131: 1.38 -2.02 1.03; O 84: -1.77 2.32 -0.10; Zn 67: -2.29 1.33 1.52; O 75: -0.22 -1.63 -2.61; Ga 43: 0.85 1.72 2.52; O 94: 2.76 -0.72 -1.61; O 138: 2.11 0.26 2.54; O 115: 0.34 3.02 1.37; O 166: -3.10 0.09 -1.29; In 19: 2.20 1.34 -2.52; O 78: -3.25 -0.30 1.65; O 147: -0.52 -2.04 3.06; In 28: -0.82 -3.43 -1.51; Zn 61: -3.04 1.97 -1.61", "about_this_form": ["This form came from a search for H on metal, which usually isn't the lowest at this charge: in r²SCAN a hydroxyl beside a metal–metal bond is often lower."], "nuclei": [{"nucleus": "²H of atom 168", "is": "an H on metal", "neighbours_(and_how_many_O_each_metal_has)": "Zn at 1.73 Å (4 O), Zn at 1.94 Å (4 O), In at 2.27 Å (5 O); nearest O at 2.54 and 2.55 Å", "C_Q_MHz": {"r²SCAN": 0.027, "LAK": 0.028, "HSE06": 0.028}, "η": {"r²SCAN": 0.94, "LAK": 0.94, "HSE06": 0.97}}, {"nucleus": "¹⁷O of atom 90", "is": "the most changed O within 4 Å", "neighbours_(and_how_many_O_each_metal_has)": "Ga at 1.88 Å (5 O), Zn at 1.94 Å (5 O), Zn at 2.03 Å (4 O), In at 2.31 Å (6 O)", "from_the_defect_Å": 2.54, "in_the_perfect_film": "Ga at 1.90 Å (5 O), Zn at 1.99 Å (5 O), Zn at 2.02 Å (4 O), In at 2.17 Å (5 O)", "moved_from_there_Å": 0.19, "in_the_perfect_film_in_r²SCAN": {"C_Q_MHz": 2.85, "η": 0.7}, "C_Q_MHz": {"r²SCAN": 1.64, "LAK": 1.58, "HSE06": 1.62}, "η": {"r²SCAN": 0.55, "LAK": 0.48, "HSE06": 0.59}}, {"nucleus": "⁶⁷Zn of atom 71", "is": "the nearest metal to an H on metal", "neighbours": "O at 1.90, 2.03, 2.06 and 2.20 Å; H at 1.73 Å; nearest metal Zn at 2.93 Å", "from_the_defect_Å": 1.73, "in_the_perfect_film": "O at 1.84, 2.00, 2.04 and 2.05 Å; nearest metal Ga at 2.84 Å", "moved_from_there_Å": 0.12, "in_the_perfect_film_in_r²SCAN": {"C_Q_MHz": -26.2, "η": 0.89}, "C_Q_MHz": {"r²SCAN": 14.0, "LAK": 14.5, "HSE06": 14.6}, "η": {"r²SCAN": 0.67, "LAK": 0.63, "HSE06": 0.64}}], "other_atoms_within_4_Å": {"columns": "the atom (and its neighbours), its distance from the defect in Å, C_Q in MHz in the perfect film in r²SCAN, the same here in r²SCAN, LAK and HSE06, and η here in r²SCAN", "rows": ["Zn 70 (4 O and 1 H, was 4 O) 1.94 26.2 21.1 21.5 21.2 0.75", "In 20 (5 O and 1 H, was 5 O) 2.27 -139 -77 -77 -83 0.16", "Ga 47 (5 O) 2.37 10.6 21.1 21.4 21.9 0.89", "O 128 (In3Ga, was InGa2) 2.55 -4.18 3.20 3.07 3.27 0.87", "O 108 (In2Zn2, was In2Zn) 2.61 5.06 3.88 3.62 4.10 0.55", "O 167 (Ga2Zn2) 2.64 1.65 2.97 2.80 3.10 0.17", "O 131 (In2Zn2) 2.66 2.14 2.66 2.56 2.79 0.67", "O 84 (GaZn3) 2.92 1.61 1.52 -1.40 1.62 0.97", "Zn 67 (4 O) 3.05 -16.0 -20.6 -20.9 -21.4 0.47", "O 75 (In3Zn) 3.09 -2.26 1.71 1.67 1.73 0.64", "Ga 43 (4 O, was 6 O) 3.17 20.5 27.5 27.5 28.2 0.19", "O 94 (In4) 3.27 1.56 2.40 2.23 2.52 0.33", "O 138 (In3Ga) 3.31 4.15 4.70 4.50 4.86 0.39", "O 115 (InGa2Zn) 3.33 2.78 -3.30 -3.18 -3.37 0.65", "O 166 (InZn3) 3.36 5.45 3.79 3.57 3.90 0.47", "In 19 (6 O, was 5 O) 3.60 -201 145 144 153 0.84", "O 78 (In3Zn) 3.65 -2.40 2.11 2.04 2.17 0.96", "O 147 (InGaZn2) 3.71 2.28 2.05 1.98 2.15 0.34", "In 28 (5 O) 3.84 234 301 297 317 0.59", "Zn 61 (4 O) 3.97 27.3 29.5 30.0 29.8 0.80"]}, "run_times": ["r²SCAN ground state, with core levels and field gradients, in VASP, 2 runs (168 to 169 atoms): 766 to 851 s each on 16 vCPUs (AMD EPYC, Intel Xeon).", "LAK ground state, with core levels and field gradients, in VASP (169 atoms): 566 s on 16 vCPUs (AMD EPYC).", "HSE06 ground state, with core levels and field gradients, in VASP (169 atoms): 3,825 s on 16 vCPUs (Intel Xeon)."]}